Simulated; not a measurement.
{"formula": "Pb7Cl2F12", "space_group": "P-6", "property": "dielectric response", "method": {"name": "r²SCAN perturbation theory, at 0 K", "program": "dft", "known_error": "In our tests of r²SCAN on salts of Pb or Bi, without spin–orbit coupling, no electronic permittivity under 10 was compared with a measurement."}, "notes": ["The indices and the reflectance, at normal incidence, hold well below the gap and above the vibrations, and the polarisability is by Clausius and Mossotti's relation. A single permittivity is a mean over directions, and the single index and the reflectance follow from the mean electronic permittivity. The principal indices are listed lowest first, and the birefringence is their spread.", "Tensors have x along a and y in the plane of a and b, and a Born tensor is that of the atom at its site's listed position, with a row for each direction of the field. An element's sites are numbered in the structure's order.", "The listed frequencies are harmonic, at Γ and transverse, with each degenerate set given once, and a negative one is imaginary. Stability away from Γ wasn't calculated.", "The remaining notes are on the crystal's structure and ground state.", "Without spin–orbit coupling, the gap in r²SCAN of a halide of Tl or Pb is typically about 10% too narrow.", "With spin–orbit coupling a gap in r²SCAN is usually too narrow, so it needn't be nearer the real one than the gap without."], "caution": "Some of these results are doubtful; see the notes after them.", "structure": {"cell": {"a": 10.253, "c": 3.972}, "sites": [["Pb", "1a", 0, 0, 0], ["Pb", "3j", 0.4147, 0.1069, 0], ["Pb", "3k", 0.1132, 0.7143, 0.5], ["Cl", "1c", "1/3", "2/3", 0], ["Cl", "1f", "2/3", "1/3", 0.5], ["F", "3j", 0.1135, 0.278, 0], ["F", "3j", 0.432, 0.3836, 0], ["F", "3k", 0.0374, 0.4254, 0.5], ["F", "3k", 0.2073, 0.1302, 0.5]], "relaxed_in": "r²SCAN", "starting_structure": "a measured one from the Crystallography Open Database"}, "values": {"static_permittivity": null, "electronic_permittivity": 3.69, "ionic_permittivity": null, "refractive_index": 1.92, "principal_refractive_indices": [1.906, 1.906, 1.947], "birefringence": 0.041, "reflectance_below_the_gap": 0.099, "electronic_polarisability_Å3_per_formula_unit": 40.8, "static_permittivity_tensor": null, "electronic_permittivity_tensor": [[3.63, 0, 0], [0, 3.63, 0], [0, 0, 3.79]], "born_charges_e": [{"site": "Pb1", "mean": 3.39, "tensor": [[3.51, -0.15, 0], [0.15, 3.51, 0], [0, 0, 3.15]]}, {"site": "Pb2", "mean": 3.32, "tensor": [[3.16, 0.17, 0], [0.06, 3.43, 0], [0, 0, 3.37]]}, {"site": "Pb3", "mean": 3.39, "tensor": [[3.21, -0.06, 0], [-0.09, 3.34, 0], [0, 0, 3.61]]}, {"site": "Cl1", "mean": -1.64, "tensor": [[-1.52, -0.02, 0], [0.02, -1.52, 0], [0, 0, -1.88]]}, {"site": "Cl2", "mean": -1.66, "tensor": [[-1.51, 0.06, 0], [-0.06, -1.51, 0], [0, 0, -1.96]]}, {"site": "F1", "mean": -1.72, "tensor": [[-1.89, -0.1, 0], [-0.12, -1.79, 0], [0, 0, -1.49]]}, {"site": "F2", "mean": -1.67, "tensor": [[-1.92, -0.17, 0], [-0.12, -1.47, 0], [0, 0, -1.63]]}, {"site": "F3", "mean": -1.66, "tensor": [[-1.5, -0.25, 0], [-0.15, -1.49, 0], [0, 0, -2.0]]}, {"site": "F4", "mean": -1.68, "tensor": [[-1.48, 0.01, 0], [-0.05, -1.92, 0], [0, 0, -1.62]]}], "infrared_active_frequencies_cm-1": [-41, 39, 45, 61, 80, 81, 94, 105, 106, 114, 126, 129, 170, 178, 185, 224, 229, 237, 248, 250, 284, 320], "permittivity_that_each_adds": null, "other_optical_frequencies_cm-1": [36, 48, 49, 65, 91, 97, 134, 140, 158, 167, 170, 199, 214, 228, 245, 262, 317, 355], "highest_polar_longitudinal_frequency_cm-1": 354}, "ground_state": {"method": "r²SCAN", "program": "dft", "energy_above_hull_meV_per_atom": 0, "magnetic_order": "none"}, "notes_on_the_results": {"notes": ["The static permittivity is too unsure to count as a result. A vibration at Γ is imaginary, at 41i cm⁻¹, so in r²SCAN the crystal would distort, unless zero-point motion or heat holds it. The ions' response holds only at a minimum. Moving the atoms along the vibration at 41i cm⁻¹ would lower the space group to P3. From the electrons and the real vibrations alone, the static permittivity would be 41.6 in the plane of a and b and 39.0 along c, with a mean of 40.7. That leaves out a polar vibration that came out imaginary or at zero, so a real crystal's value may be far higher for a field along that vibration's dipole.", "The lowest optical vibration's kinetic energy is 82% Pb and 17% F, and the highest one's 96% F.", "By site, the lowest vibration's kinetic energy is 77% Pb1 and 15% F4."]}, "run_times": {"this_property": ["r²SCAN DFPT Γ-point phonons, permittivity and Born charges with their ground state (21 atoms, 54 k-points, further k-points of its own for the field's response): 71 s on 16 vCPUs (AMD EPYC)."]}}